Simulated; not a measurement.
{"formula": "Mg3ZnO4", "space_group": "Cm", "property": "point defect", "of": {"defect": "interstitial H"}, "method": {"name": "DD-RSH-CAM supercell at one k-point, with the atoms held where r²SCAN left them after a search in PBEsol, and corrected for its size", "program": "VASP 6.6.1, with our DFT code for the band gap and the permittivities, and pydefect 0.10.1 for the correction", "known_error": "This sort of defect wasn't checked systematically, but donors' levels deeper than 0.1 eV were 0.4 eV from measured ones on average, and anion vacancies' 0.2 eV."}, "notes": ["Charges from +1 to −1 were calculated, in a supercell of 72 atoms whose images lie 9.8 Å apart. There, at one mean-value k-point, away from Γ, VASP relaxed eleven defect structures with PBEsol, and then, with r²SCAN, the best at each charge that the defect held. A relaxation stops, often at its first step in the second functional, once it is predicted to gain under 4 meV more in the first or 8 meV in the second, and that gain is counted. One that runs out of steps may have up to 50 meV left. The size correction (after Kumagai and Oba) uses a static permittivity of 5.9 to 7.2 by axis.", "VASP then ran DD-RSH-CAM on four of the defect's structures and on the perfect cell, with the atoms held. Those are the states that were stable in r²SCAN or might become so, and the hybrid hasn't tested any other charge. The valence-band top is the perfect cell's highest level, moved by r²SCAN's step from its k-point to the true top, and the gap of 6.4 eV is DD-RSH-CAM's by our DFT code. DD-RSH-CAM's share of exact exchange falls from 100% at short range to 32% at long range, which is the inverse of the crystal's electronic permittivity, and is half way between at 0.4 Å.", "Only its likeliest places were calculated, so a lower one may have been missed. Only the nearest neighbours are listed, so longer bonds may be left out.", "In our tests on nine oxides of Zn, Cd or main-group metals, DD-RSH-CAM's gap was always wider than the measured one, by 0.7 eV on average. So this gap may be too wide, and levels may lie nearer one edge or both than is given.", "The remaining notes are on the crystal's structure and ground state.", "The gap in r²SCAN is typically 20 to 30% too narrow, by our tests."], "caution": "Some of these results are doubtful; see the notes after them.", "structure": {"cell": {"a": 11.656, "b": 3.274, "c": 5.655, "beta": 119}, "sites": [["Mg", "2a", 0, 0, 0], ["Mg", "2a", 0.2488, 0, 0.915], ["Mg", "2a", 0.498, 0, 0.5028], ["Zn", "2a", 0.7461, 0, 0.4172], ["O", "2a", 0.0554, 0, 0.723], ["O", "2a", 0.3032, 0, 0.3046], ["O", "2a", 0.5503, 0, 0.2197], ["O", "2a", 0.8053, 0, 0.8086]], "relaxed_in": "r²SCAN", "starting_structure": "an ordered model of a disordered alloy, made by putting other elements into a structure from the Materials Project or the Crystallography Open Database and relaxing it with the learned potential PET-OMat"}, "values": {"host_band_gap_eV": 6.4, "stable_charges": [1, -1], "transition_levels": [{"charges": "+1/-1", "above_valence_band_eV": 5.35, "below_conduction_band_eV": 1.05}]}, "ground_state": {"method": "r²SCAN", "program": "our DFT code", "energy_above_hull_meV_per_atom": 82, "magnetic_order": "none"}, "notes_on_the_results": {"notes": ["As the Fermi level rises through the gap, the defect's charge goes from +1 to −1. (+1/−1) lies 5.35 eV above the valence-band top and 1.05 eV below the conduction-band bottom. It takes more than one electron at once (negative U), and there the charge 0 lies 0.47 eV higher.", "Counting from the valence-band top, the study from r²SCAN's energies, in HSE06's gap of 4.3 eV, has (+1/0) at 3.52 eV; (0/−1) unsettled at 3.93 eV. That puts (+1/0) 0.80 eV below HSE06's conduction-band bottom. That study's energy at a charge of 0 isn't plain r²SCAN's, whose self-interaction tends to spread a carrier. The trapped electron's energy is taken from its orbital, as calculated in the same structure without that carrier. Not all of that study's levels are settled.", "At a charge of +1, it has 1 O at 0.97 Å. At a charge of −1, it has 1 Zn at 1.72 Å and 2 Mg at 1.97 Å.", "With self-interaction taken out, the study in r²SCAN traps an electron 0.80 eV from the conduction-band bottom, at a charge of 0. Methods can differ by half an eV or more on such a carrier, even on one structure.", "The remaining notes are on the crystal's structure and ground state.", "Another structure of this formula, one from the Materials Project in space group Pm-3m, lies 60 meV per atom below the crystal."]}, "run_times": {"this_property": ["Our DFT code, r²SCAN DFPT permittivity and Born charges with their ground state (8 atoms, 96 k-points, further k-points of its own for the field's response): 8 s on 16 vCPUs (AMD EPYC).", "Our DFT code, RPA@r²SCAN dielectric matrix at one q-point with its ground state (8 atoms, 6 k-points, 847 empty bands, 150 eV screening cutoff): 17 s on 4 vCPUs (AMD EPYC).", "Our DFT code, DD-RSH-CAM single point (8 atoms, 48 k-points): 21 s on 16 vCPUs (AMD EPYC).", "Our DFT code, r²SCAN single point (8 atoms, 96 k-points): 5 s on 4 vCPUs (AMD EPYC).", "Our DFT code, HSE06 single point (8 atoms, 48 k-points): 14 s on 16 vCPUs (AMD EPYC).", "Our DFT code, r²SCAN single point with band energies (8 atoms, 225 k-points, bands at 4 k-points): 7 s on 4 vCPUs (AMD EPYC).", "Our DFT code, r²SCAN DFPT Γ-point phonons, permittivity and Born charges with their ground state (8 atoms, 96 k-points, further k-points of its own for the field's response): 18 s on 16 vCPUs (Intel Xeon).", "pydefect, finite-size charge corrections, 16 runs: 2 to 3 s each on 4 vCPUs, summing to 37 s.", "Its runs, timed or not, include those on the perfect crystal, and the semilocal search for the defect's structures."]}}